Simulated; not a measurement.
{"formula": "TiPt", "space_group": "Pm-3m", "property": "plasma frequency and Fermi velocity", "method": {"name": "r²SCAN", "program": "The DFT code and BoltzTraP2 26.3.1", "known_error": "In our tests on 28 metals, its plasma frequencies missed the measured ones by 13% in the median and were mostly too high, most of all in the magnets Fe and FeSn, at 1.7 and 2.6 times the measured."}, "notes": ["BoltzTraP2 interpolated the bands from 231 irreducible k-points. The sums over the Fermi surface are at 300 K, without spin–orbit coupling. The plasma frequency is Drude's, unscreened. All electrons are taken to have one mean free path λ, which isn't calculated. Correlations that make electrons heavier are left out.", "The remaining notes are on the crystal's structure and ground state.", "A real form can lie above another if it is made at high pressure or temperature. DFT can also misrank two forms, as r²SCAN puts rutile above anatase, and hcp Co above bcc."], "values": {"plasma_frequency_eV": 6.24, "rms_fermi_velocity_1e5_m_per_s": 4.41, "resistivity_times_mean_free_path_1e-16_ohm_m2": 5.8}, "structure": {"cell": {"a": 3.161}, "sites": [["Ti", "1a", 0, 0, 0], ["Pt", "1b", 0.5, 0.5, 0.5]], "relaxed_in": "r²SCAN", "starting_structure": "a calculated one from the Materials Project"}, "ground_state": {"method": "r²SCAN", "program": "dft", "energy_above_hull_meV_per_atom": 172, "magnetic_order": "none"}, "notes_on_the_results": {"notes": ["The remaining notes are on the crystal's structure and ground state.", "The crystal lies 172 meV per atom above another structure of this formula, one built by analogy in space group P2_1/m."]}, "run_times": {"this_property": ["r²SCAN single point with band energies, 3 runs (2 atoms, 1,372 k-points): from 2 s (bands at 110 k-points) to 3 s (bands at 320 k-points) on 4 vCPUs (Intel Xeon), summing to 8 s.", "BoltzTraP2, band interpolation and Boltzmann transport, 2 runs (2 atoms, 4 bands): 8 s (110 irreducible k-points) and 8 s (231 irreducible k-points) on 4 vCPUs (AMD EPYC).", "Together these used 96 vCPU-seconds."]}}